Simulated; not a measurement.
{"formula": "NaCuUSe3", "space_group": "Cmcm", "property": "effective masses", "method": {"name": "r²SCAN without spin–orbit coupling or phonons, as the bare bands' conductivity masses, averaged over each edge's carriers at 300 K", "program": "The DFT code and BoltzTraP2 26.3.1", "known_error": "We have no test on magnets or on bands as narrow as its holes', whose masses depend strongly on the functional, and whose real carriers often hop as small polarons."}, "notes": ["A carrier's mass is the harmonic mean over directions.", "The distance to the next band is the least at one k-point, among the states within 0.1 eV of the edge.", "A density-of-states mass is that of one band with both spins which would hold as many carriers.", "The moments are held in their order, which a real crystal may have lost at 300 K. Another order, even of nearly the same energy, can halve or double a heavy mass.", "In reality an actinide's 5f bands are much changed by spin–orbit coupling and by correlation, which are left out, so the figures for any edge that is made of them are only a rough guide.", "Coordinates of k are in the reciprocal axes of the conventional cell.", "The remaining notes are on the crystal's structure and ground state.", "A partly filled 5f shell has several states in r²SCAN, and a calculation can end in one that is up to 0.1 eV per atom above the lowest, with another gap and another ranking of the magnetic orders.", "The ground state's moments on uranium are the spins alone, without the orbital moments that spin–orbit coupling brings. The real moments on uranium, and their order, may be quite different, or they may vanish.", "r²SCAN puts the filled 5f levels of uranium too high and the empty ones too low, so the real gap may be much wider than r²SCAN's.", "With spin–orbit coupling a gap in r²SCAN is usually too narrow, so it needn't be nearer the real one than the gap without.", "r²SCAN can choose the wrong magnetic order, or give one to a crystal that really has none."], "caution": "Some of these results are doubtful; see the notes after them.", "values": {"electron_mass_mₑ": 2.7, "electron_masses_by_direction_mₑ": {"along c": 1.2, "along a": 4.3, "along b": 16}, "electron_density_of_states_mass_mₑ": 3.3, "effective_density_of_conduction_states_at_300_K_per_cm3": 1.5e+20, "conduction_bottom_at": "near k = (0.38, 1, 0)", "distance_to_the_next_conduction_band_of_its_spin_eV": 0.18, "distance_to_the_conduction_bottom_of_the_other_spin_eV": 1.06, "hole_mass_mₑ": 3.7, "hole_masses_by_direction_mₑ": {"along c": 1.8, "along a": 5.2, "along b": 15}, "hole_density_of_states_mass_mₑ": 3.2, "effective_density_of_valence_states_at_300_K_per_cm3": 1.4e+20, "valence_top_at": "Γ", "distance_to_the_next_valence_band_of_its_spin_eV": 0.02, "distance_to_the_valence_top_of_the_other_spin_eV": 0.53}, "structure": {"cell": {"a": 4.054, "b": 13.469, "c": 10.74}, "sites": [["Na", "4c", 0, 0.2456, 0.25], ["Cu", "4c", 0, 0.5276, 0.25], ["U", "4a", 0, 0, 0], ["Se", "4c", 0, 0.9217, 0.25], ["Se", "8f", 0, 0.3632, 0.5723]], "relaxed_in": "r²SCAN", "starting_structure": "a calculated one from the Alexandria database"}, "ground_state": {"method": "r²SCAN", "program": "dft", "energy_above_hull_meV_per_atom": 0, "magnetic_order": "ferromagnetic", "kind_of_order_is_decided_in_this_method": false}, "notes_on_the_results": {"notes": ["Spin–orbit coupling, which is left out, takes much of r²SCAN's gap, so the real masses may be far from these, and even several times lighter.", "The gap of these bands, 0.38 eV, is well under HSE06's, 1.97, so their edges may be other states than the real ones, or have other shapes.", "The remaining notes are on the crystal's structure and ground state.", "The magnetic order is undecided, since the lowest states are too close to rank with confidence.", "The gap depends on the order: in r²SCAN and on the same k-points, another state, with opposed spins and no net moment, has a gap that is 0.05 eV wider."]}, "run_times": {"this_property": ["r²SCAN single point with band energies, 7 runs (12 atoms, 160 k-points, spin-polarised): from 31 s (bands at 2 k-points) to 79 s (bands at 320 k-points) on 16 vCPUs (Intel Xeon), summing to 6.5 min.", "BoltzTraP2, band interpolation and Boltzmann transport (12 atoms, 8 bands, 565 irreducible k-points): 22 s on 4 vCPUs (AMD EPYC).", "Together these used 1.8 vCPU-hours."]}}